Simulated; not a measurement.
{"formula": "LaNiP", "space_group": "P6_3/mmc", "property": "band gap", "method": {"name": "HSE06, without phonons or spin–orbit coupling", "program": "dft", "known_error": "In our tests HSE06 closed several narrow gaps, of up to 0.3 eV, and an optical one of 0.75 eV. A zero can also be false where the real crystal has a lower symmetry."}, "notes": ["The remaining notes are on the crystal's structure and ground state.", "A crystal with this formula and space group has been made, but this one began from another, predicted structure, and needn't have the same arrangement of atoms."], "values": {"band_gap_eV": 0.0}, "structure": {"cell": {"a": 4.008, "c": 8.256}, "sites": [["La", "2a", 0, 0, 0], ["Ni", "2c", "1/3", "2/3", 0.25], ["P", "2d", "1/3", "2/3", 0.75]], "relaxed_in": "r²SCAN", "starting_structure": "a calculated one from the Open Quantum Materials Database"}, "ground_state": {"method": "r²SCAN", "program": "dft", "energy_above_hull_meV_per_atom": 0, "band_gap_eV": 0.0, "magnetic_order": "none"}, "run_times": {"this_property": ["HSE06 single point with band energies (6 atoms, 196 k-points, bands at 5 k-points): 19 s on 16 vCPUs (AMD EPYC)."]}}